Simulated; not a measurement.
{"formula": "Ti3Ni20B6", "space_group": "Fm-3m", "property": "relaxed structure and formation energy", "method": {"name": "r²SCAN", "program": "dft", "known_error": "On alloys and other crystals with few anions or none in our tests, it missed measured formation enthalpies by 0.05 eV per atom and volumes by 1.5% on average. Its competing phases and elements may have used one too. Put on one zero, their energies agreed within 0.13 meV per atom in nine of ten, but about one magnetic run in fifty ended in another state."}, "notes": ["A learned potential took the relaxation's first steps, and DFT finished it. No distortion of lower symmetry was looked for, except any that an order of spins or orbitals brings, so the crystal may be unstable against one.", "The hull is built from a list of measured and predicted phases of these elements, in the same method. Most of those were relaxed by a learned potential and then loosely by DFT, which in a few left the potential's cell as it was.", "In our tests the cohesive energies of 22 transition metals missed by 0.4 eV per atom on average, and a compound carries its elements' errors in proportion.", "The states at the Fermi level are averaged over about 0.1 eV.", "A label such as Ti1 counts that element's sites, in the structure's order.", "Our list of phases has no other structure of this formula, so none was compared."], "values": {"formation_energy_eV_per_atom": -0.427, "energy_above_hull_meV_per_atom": 0, "cohesive_energy_eV_per_atom": 5.4, "band_gap_eV": 0.0, "states_at_fermi_level_per_eV_per_atom": 0.72, "unenhanced_sommerfeld_coefficient_mJ_per_K2_per_mol_of_atoms": 1.69, "density_g_per_cm3": 8.09, "volume_Å3_per_atom": 9.78, "magnetic_order": "none", "dimensions_of_bonding": 3, "is_polar": false, "nearest_neighbours_Å": {"Ni–B": 2.05, "Ti–Ni": 2.4}, "neighbours": {"Ti1": "12 Ni at 2.52 Å and 6 B at 2.80 Å", "Ti2": "16 Ni (4 at 2.40 and 12 at 2.86 Å)", "Ni1": "3 B at 2.10 Å, 1 Ti at 2.40 Å and 9 Ni (3 at 2.44 and 6 at 2.59 Å)", "Ni2": "2 B at 2.05 Å (149° apart), 9 Ni (1 at 2.33, 4 at 2.52 and 4 at 2.59 Å) and 3 Ti (1 at 2.52 and 2 at 2.86 Å)", "B": "8 Ni (4 at 2.05 and 4 at 2.10 Å) and 1 Ti at 2.80 Å"}, "lowest_mixture_of_other_formulas": [{"formula": "Ti2Ni21B6", "space_group": "Fm-3m", "share_of_atoms": 0.833, "formation_energy_eV_per_atom": -0.356, "structure_is_from": "the Materials Project"}, {"formula": "TiNi3", "space_group": "P6_3/mmc", "share_of_atoms": 0.115, "formation_energy_eV_per_atom": -0.465, "structure_is_from": "the Materials Project"}, {"formula": "TiB2", "space_group": "P6/mmm", "share_of_atoms": 0.052, "formation_energy_eV_per_atom": -1.115, "structure_is_from": "the Materials Project"}], "energy_above_that_mixture_meV_per_atom": -20}, "structure": {"cell": {"a": 10.429}, "sites": [["Ti", "4a", 0, 0, 0], ["Ti", "8c", 0.25, 0.25, 0.25], ["Ni", "32f", 0.3829, 0.3829, 0.3829], ["Ni", "48h", 0, 0.1709, 0.1709], ["B", "24e", 0.2681, 0, 0]], "relaxed_in": "r²SCAN", "before_relaxation": {"source": "a calculated one from the Materials Project", "space_group": "Fm-3m", "cell": {"a": 10.431}, "sites": [["Ti", "4a", 0, 0, 0], ["Ti", "8c", 0.25, 0.25, 0.25], ["Ni", "32f", 0.3829, 0.3829, 0.3829], ["Ni", "48h", 0, 0.171, 0.171], ["B", "24e", 0.2684, 0, 0]]}}, "notes_on_the_results": {"notes": ["The formation energy is relative to ω-Ti (lower in r²SCAN than its usual form), ferromagnetic fcc Ni and α-rhombohedral B.", "The relaxed crystal is itself among the listed phases, one from the Materials Project, and the Materials Project or the COD lists a sample in its space group.", "No lower state came from starting with parallel or opposed spins. The first, coarse run had moments, which died in the relaxation."]}, "run_times": {"relaxation_and_ground_state": ["The learned potential PET-OMat, first guess at the structure, which DFT may not use (29 atoms): 7 s on 4 vCPUs (AMD EPYC).", "r²SCAN single point, 8 runs: from 10 s (29 atoms, 5×5×5 k-mesh, light settings) to 5.9 min (58 atoms, 64 k-points, spin-polarised, light settings) on 4 vCPUs, summing to 11 min.", "r²SCAN single point (29 atoms, 5×5×5 k-mesh, spin-polarised, light settings): 3 s on one H100 GPU.", "r²SCAN single point, 3 runs (spin-polarised, light settings): from 11 s to 38 s (both of those: 29 atoms, 5×5×5 k-mesh) on 16 vCPUs (AMD EPYC), summing to 86 s.", "r²SCAN relaxation, 2 runs (29 atoms, 5×5×5 k-mesh, spin-polarised, 5 steps): 4 s each on one H100 GPU.", "r²SCAN single point with band energies (29 atoms, 6×6×6 k-mesh, bands at 47 k-points): 2.1 min on 4 vCPUs (AMD EPYC 7R43).", "Together these used 75 vCPU-minutes and 11 s of an H100."]}}